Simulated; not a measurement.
{"formula": "Ta2NbFe8Ga", "space_group": "P3m1", "property": "plasma frequency and Fermi velocity", "method": {"name": "r²SCAN", "program": "The DFT code and BoltzTraP2 26.3.1", "known_error": "In our tests on 28 metals, its plasma frequencies missed the measured ones by 13% in the median and were mostly too high, most of all in the magnets Fe and FeSn, at 1.7 and 2.6 times the measured."}, "notes": ["BoltzTraP2 interpolated the bands from 173 irreducible k-points. The sums over the Fermi surface are at 300 K, without spin–orbit coupling. The plasma frequency is Drude's, unscreened. All electrons are taken to have one mean free path λ, which isn't calculated. Correlations that make electrons heavier are left out.", "These are the figures of the magnetic order that is given, and can change much with that order.", "The remaining notes are on the crystal's structure and ground state.", "r²SCAN puts the magnetic metals Cr, Fe and Co too low in energy beside many of their compounds, so one that has been made can seem unstable, most of all where that element is among its competing phases.", "r²SCAN can give a metal moments that are too large, or that the real one lacks, and can choose the wrong order."], "caution": "The crystal's structure or ground state is in some doubt; see the notes after the results.", "structure": {"cell": {"a": 4.836, "c": 7.85}, "sites": [["Ta", "1a", 0, 0, 0], ["Ta", "1b", "1/3", "2/3", 0.4901], ["Nb", "1a", 0, 0, 0.617], ["Fe", "1c", "2/3", "1/3", 0.0575], ["Fe", "1c", "2/3", "1/3", 0.5582], ["Fe", "3d", 0.4968, 0.5032, 0.8077], ["Fe", "3d", 0.8349, 0.1651, 0.3067], ["Ga", "1b", "1/3", "2/3", 0.1155]], "relaxed_in": "r²SCAN", "starting_structure": "a calculated one, made by putting other elements into a structure from the Materials Project or the Crystallography Open Database and relaxing it with the learned potential PET-OMat"}, "values": {"plasma_frequency_eV": 2.11, "rms_fermi_velocity_1e5_m_per_s": 1.83, "resistivity_times_mean_free_path_1e-16_ohm_m2": 22.2, "lowest_plasma_frequency_eV": 2.03, "highest_plasma_frequency_eV": 2.15, "resistivity_times_mean_free_path_along_best_axis_1e-16_ohm_m2": 21.9, "resistivity_times_mean_free_path_along_worst_axis_1e-16_ohm_m2": 22.8, "spin_polarisation_of_current_percent": -24}, "ground_state": {"method": "r²SCAN", "program": "dft", "energy_above_hull_meV_per_atom": 76, "magnetic_order": "ferrimagnetic", "kind_of_order_is_decided_in_this_method": false}, "notes_on_the_results": {"notes": ["The plasma frequency is 2.15 eV in the ab plane and 2.03 along c, with a root mean square of 2.11.", "The resistivity times λ is 21.9 × 10⁻¹⁶ Ω m² in the ab plane and 22.8 along c, with a harmonic mean of 22.2.", "The mean plasma frequency is 1.30 eV for the majority spin and 1.66 eV for the minority spin, which add in squares. In these sums the two spins have 0.40 and 0.28 states per eV and atom, with root-mean-square velocities of 1.47 and 2.24 × 10⁵ m/s. With one relaxation time, the current's spin polarisation is 24%, in favour of the minority spin.", "The remaining notes are on the crystal's structure and ground state.", "The magnetic order is undecided, since the lowest states are too close to rank with confidence."]}, "run_times": {"this_property": ["r²SCAN single point with band energies, 3 runs (12 atoms, 800 k-points, spin-polarised): from 31 s (bands at 69 k-points) to 87 s (bands at 320 k-points) on 16 vCPUs (AMD EPYC), summing to 2.7 min.", "BoltzTraP2, band interpolation and Boltzmann transport, 2 runs (12 atoms, 16 bands): 8 s (69 irreducible k-points) and 8 s (173 irreducible k-points) on 4 vCPUs (AMD EPYC).", "Together these used 44 vCPU-minutes."]}}